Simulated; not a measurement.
{"formula": "Ag2HgGeTe4", "space_group": "I-4", "property": "second-order optical susceptibility", "method": {"name": "r²SCAN perturbation theory to third order, for the electrons at low frequency with the ions held, on the structure from r²SCAN+rVV10", "program": "The DFT code, with our own scripts for the figures over directions", "known_error": "The error of these figures isn't known, since our tests against measurement counted no such run."}, "notes": ["The response has local fields but no excitons, and keeps r²SCAN's own gap, which is about 0.1 eV on its k-mesh, though a mesh can miss the band edges.", "The remaining notes are on the crystal's structure and ground state.", "r²SCAN+rVV10 puts Cu's and Ag's filled d levels too high, so such a compound's gap is typically 0.6 to 1.1 eV too narrow, and can close.", "With spin–orbit coupling a gap in r²SCAN+rVV10 is usually too narrow, so it needn't be nearer the real one than the gap without."], "caution": "Some of these results are doubtful; see the notes after them.", "structure": {"cell": {"a": 6.38, "c": 12.457}, "sites": [["Ag", "2a", 0, 0, 0], ["Ag", "2c", 0, 0.5, 0.25], ["Hg", "2b", 0, 0, 0.5], ["Ge", "2d", 0, 0.5, 0.75], ["Te", "8g", 0.2333, 0.2568, 0.8696]], "relaxed_in": "r²SCAN+rVV10", "starting_structure": "a calculated one, made by putting other elements into a structure from the Materials Project or the Crystallography Open Database and relaxing it with the learned potential PET-OMat"}, "values": {"powder_d_pm_per_V": null, "largest_d_with_pump_and_harmonic_polarised_alike_pm_per_V": null}, "ground_state": {"method": "r²SCAN+rVV10", "program": "dft", "energy_above_hull_meV_per_atom": 7, "magnetic_order": "none"}, "notes_on_the_results": {"notes": ["This run failed a check, so its figures are only in these notes, as calculated, and aren't given as values. In r²SCAN+rVV10 the gap is only 0.10 eV, under our limit of 0.3 eV, below which a response of third order may be far off. In r²SCAN+rVV10 the least direct gap is only 0.10 eV, under our limit of 0.7 eV, below which a response of third order depends strongly on the gap, and may not be converged.", "d = χ⁽²⁾/2 in pm/V, with x, y and z along a, b and c: d₁₄ = −1173, d₃₁ = −175, and symmetry gives the rest.", "Kurtz and Perry's root mean square over orientations, as for a powder, is 1002 pm/V. With the pump and its harmonic polarised alike, d reaches 1370 pm/V, at θ = 55° from z and φ = 41° from x.", "The electrons' refractive index at low frequency is 3.864 for light polarised across c and 3.980 along it. Miller's ratio, the powder's d over the cube of the mean susceptibility of 14.2, is 0.348 pm/V. The run bounds its own numerical error at 5.79 pm/V in an entry of d.", "Spin–orbit coupling, which this response leaves out, closes the crystal's calculated gap, and if it closes the real one these values don't hold."]}, "run_times": {"this_property": ["r²SCAN DFPT Raman tensors and χ⁽²⁾ with their ground state (8 atoms, 4×4×4 k-mesh, 8×8×8 k-mesh for the density and further k-points of its own for the field's response): 33 min on 16 vCPUs (AMD EPYC)."]}}